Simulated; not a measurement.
{"formula": "NH4OCN", "space_group": "P4/nmm", "property": "band gap", "method": {"name": "HSE06, without phonons or spin–orbit coupling, but for the values that name the coupling", "program": "dft", "known_error": "In our tests on crystals of molecules or rare-gas atoms, HSE06's gap was 2 to 4.6 eV narrower than our G₀W₀'s and 3.8 narrower than one measured band gap, though 0.3 above one edge of absorption."}, "values": {"band_gap_eV": 6.26, "gap_type": "indirect", "valence_top_at": "Z", "conduction_bottom_at": "Γ", "least_direct_gap_eV": 6.4, "least_direct_gap_at": "Γ", "band_gap_with_spin_orbit_eV": 6.25}, "structure": {"origin_choice": 2, "cell": {"a": 4.982, "c": 5.537}, "sites": [["C", "2c", 0.25, 0.25, 0.5014], ["H", "8i", 0.25, 0.5808, 0.1081], ["O", "2c", 0.25, 0.25, 0.7175], ["N", "2a", 0.75, 0.25, 0], ["N", "2c", 0.25, 0.25, 0.2851]], "relaxed_in": "r²SCAN+rVV10", "starting_structure": "a calculated one from the Open Quantum Materials Database"}, "ground_state": {"method": "r²SCAN+rVV10", "program": "dft", "energy_above_hull_meV_per_atom": 50, "band_gap_eV": 5.12, "magnetic_order": "none"}, "notes_on_the_results": {"notes": ["The gap with spin–orbit coupling is HSE06's, less the 0.01 eV that the coupling takes from the gap in r²SCAN on this structure.", "The remaining notes are on the crystal's structure and ground state.", "Another structure of this formula, a measured one (COD 1566508) in space group P-42_1m, made of separate CH₄ON₂ molecules, lies 48 meV per atom below the crystal."]}, "run_times": {"this_property": ["HSE06 single point with band energies (16 atoms, 54 k-points, bands at 4 k-points): 12 s on 16 vCPUs (Intel Xeon).", "r²SCAN single point, 2 runs (16 atoms): 6 s (64 k-points) and 15 s (288 k-points) on 4 vCPUs (Intel Xeon).", "r²SCAN single point with band energies, 2 runs (16 atoms, 64 k-points): 7 s (bands at 13 k-points) and 10 s (bands at 61 k-points) on 4 vCPUs (Intel Xeon).", "r²SCAN+SOC single point with band energies (16 atoms, 64 k-points, with a search for the band edges over many further k-points): 7 s on 16 vCPUs (Intel Xeon).", "Together these used 7.6 vCPU-minutes.", "Of these, the runs added for a study of the band edges with spin–orbit coupling (methods run: r²SCAN, r²SCAN+SOC) used 4.4 vCPU-minutes.", "A calculation may also rest on runs that weren't added for it."]}}